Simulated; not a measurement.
{"formula": "LaVO4", "space_group": "P2_1/c", "property": "an insulator's optical gap, which is its quasiparticle gap less the exciton's binding", "method": {"name": "G₀W₀ with the Bethe–Salpeter equation, starting from the crystal as relaxed in r²SCAN", "program": "dft", "as_run": ["Optical gap by G₀W₀ and the Bethe–Salpeter equation, in the DFT code, from r²SCAN's states on its structure from r²SCAN. Spin–orbit coupling, phonons and the ions' screening are left out. G₀W₀'s gap includes the effect of the self-energy's off-diagonal terms."], "by_quantity": ["optical gap: G₀W₀ and the Bethe–Salpeter equation, for the lowest exciton, which may be dark or indirect; estimated for the indirect exciton, with the direct one at 4.00 eV"], "in_general": "The lowest singlet exciton's binding energy is taken off G₀W₀'s gap from r²SCAN. Spin–orbit coupling, phonons and the ions' screening are left out. The result missed 45 measured optical gaps above 3 eV by 0.4 eV on average, against HSE06's 0.8. It averaged 0.3 eV too low above 5 eV. Those tests extrapolated the basis, where this calculation takes the DFT code's correction for it, and their errors needn't hold where compact d or f levels form a band edge. None of these tests had the self-energy's off-diagonal terms. The DFT code calculates the quasiparticle levels and solves the equation. Our own scripts extrapolate both in k-points, apply the DFT code's correction for the incomplete basis and the effect of its off-diagonal terms, subtract the binding from the gap, and use the Wannier–Mott formula for an exciton that is too wide.", "caveats": ["No parameter was fitted to measurement, but r²SCAN is G₀W₀'s usual start here because it came nearest to measured gaps in tests, which may have included this crystal."]}, "caution": "Some of these results are doubtful; see the notes after them.", "values": {"optical_gap_by_G₀W₀_and_the_Bethe–Salpeter_equation_in_eV": "3.9 (estimated for the indirect exciton, with the direct one at 4.00 eV)", "energy_of_the_lowest_direct_exciton_by_G₀W₀_and_the_Bethe–Salpeter_equation_in_eV": 4, "excess_of_the_least_direct_gap_over_the_band_gap_by_G₀W₀_before_the_exciton_in_eV": 0.1, "binding_energy_of_the_exciton_that_the_optical_gap_counts_in_eV": 1.59, "band_gap_by_G₀W₀_before_the_exciton_in_eV": 5.49, "is_found_to_have_a_dark_or_weak_lowest_exciton_with_no_bright_line_within_0.4_eV_(counted_as_no_if_its_brightness_isn't_calculated)": true}, "structure": {"cell": {"a": 6.724, "b": 7.29, "c": 8.4, "beta": 125.73}, "sites": [["La", "4e", 0.1756, 0.1564, 0.2781], ["V", "4e", 0.3138, 0.6649, 0.1988], ["O", "4e", 0.1116, 0.6562, 0.6141], ["O", "4e", 0.1814, 0.0016, 0.7541], ["O", "4e", 0.3424, 0.6054, 0.0181], ["O", "4e", 0.391, 0.2202, 0.1183]], "relaxed_in": "r²SCAN", "starting_structure": "a measured one from the Crystallography Open Database"}, "notes_on_the_results": {"notes": ["Optical gap by G₀W₀ and the Bethe–Salpeter equation, in the DFT code, from r²SCAN's states on its structure from r²SCAN. Spin–orbit coupling, phonons and the ions' screening are left out. G₀W₀'s gap includes the effect of the self-energy's off-diagonal terms.", "Band gap by G₀W₀: 5.49 eV, indirect, from the zone-boundary point k = (0.5, 0, 0) to a point near k = (0.33, 0.33, 0.07). The least direct gap is 5.59 eV, at a point near k = (0.33, 0.11, 0.13). Here k is in the reciprocal axes of the conventional cell. The band gap includes −0.32 eV from the DFT code's correction for its incomplete basis, and −0.02 eV from the self-energy's off-diagonal terms, which let the bands mix. The Bethe–Salpeter equation is solved without either, and the binding energy is then adjusted by a rough estimate of their effect.", "On r²SCAN's bands, all moved by one shift, the equation binds the lowest singlet exciton by 1.65 eV below the least direct gap, with an electronic permittivity of 3.92 in the random-phase approximation, after numerical corrections to the 1.57 and 1.58 eV that meshes of 30 and 80 k-points give. On G₀W₀'s own levels, by a run on a coarse mesh, that becomes 1.59 eV.", "The lowest singlet is dark or weak. It sets the optical gap all the same, since it can still absorb a little, by itself or with a phonon. Where the first bright line lies isn't settled.", "Optical gap: 3.90 eV, with a numerical error of about 0.27 eV. That error's share from the basis isn't measured for this crystal, but is taken as 40% of G₀W₀'s correction for it, and at least 0.25 eV. The optical gap is an estimate of the indirect exciton's energy. Only the direct exciton is calculated, which lies at 4.00 eV, and the indirect one is taken to be bound as strongly. A compact exciton gains less from an indirect gap, so the real edge may lie somewhat higher. Light makes an indirect exciton only with a phonon, so absorption begins weakly.", "r²SCAN can mix the empty f levels of La with the d levels, which the off-diagonal terms can undo. Any remark on the bands' order is for the states before they mix.", "The compact d and f levels of La and V converge very slowly with the basis in GW, so where they form a band edge, the gap rests on the DFT code's correction for that basis, and may be off by a few tenths of an eV. But its accuracy isn't established for V, where the error may be larger.", "The self-energy's off-diagonal terms, which G₀W₀ usually leaves out, are included here. They change its band gap by −0.02 eV, and that figure may be off by an amount that isn't measured for this crystal."], "on_the_method": {"caveats": ["The optical gap is an estimate of the indirect exciton's energy.", "The compact d and f levels of La and V converge very slowly with the basis in GW, so where they form a band edge, the gap rests on the DFT code's correction for that basis, and may be off by a few tenths of an eV. But its accuracy isn't established for V, where the error may be larger.", "The self-energy's off-diagonal terms, which G₀W₀ usually leaves out, are included here. They change its band gap by −0.02 eV, and that figure may be off by an amount that isn't measured for this crystal."], "uncertainty_of_the_calculation": {"optical gap": "0.27 eV"}}}, "run_times": {"this_calculation": ["G₀W₀@r²SCAN quasiparticle energies with their ground state (24 atoms, 8 k-points, 855 bands, 100 eV screening cutoff): 62 s on 4 vCPUs (AMD EPYC).", "G₀W₀@r²SCAN quasiparticle energies with their ground state (24 atoms, 20 k-points, 855 bands, 100 eV screening cutoff): 75 s on 16 vCPUs (AMD EPYC).", "G₀W₀@r²SCAN quasiparticle energies without the basis correction, with their ground state (24 atoms, 20 k-points, 855 bands, 100 eV screening cutoff): 2.3 min on 16 vCPUs (Intel Xeon).", "G₀W₀@r²SCAN quasiparticle energies with the basis correction, with their ground state (24 atoms, 20 k-points, 610 bands, 101 eV screening cutoff): 2.4 min on 16 vCPUs (Intel Xeon).", "G₀W₀@r²SCAN quasiparticle energies with the basis correction and off-diagonal terms, with their ground state (24 atoms, 20 k-points, 748 bands, 101 eV screening cutoff): 4.6 min on 16 vCPUs (Intel Xeon).", "r²SCAN single point with band energies (24 atoms, 36 k-points, bands at 7 k-points): 12 s on 4 vCPUs (AMD EPYC).", "r²SCAN single point with band energies, 3 runs (24 atoms, 120 k-points): from 9 s (bands at 1 k-point) to 28 s (bands at 53 k-points) on 16 vCPUs (AMD EPYC), summing to 61 s.", "r²SCAN DFPT permittivity and Born charges with their ground state (24 atoms, 36 k-points): 1.8 min on 16 vCPUs (AMD EPYC).", "BSE@r²SCAN singlet and triplet excitons with their ground state and RPA screening, 5 runs (24 atoms): from 66 s (3×3×3 k-mesh, 17 valence and 11 conduction bands, 268 empty bands in the screening, 50 eV screening cutoff) to 8.3 min (80 k-points, 17 valence and 11 conduction bands, 268 empty bands in the screening, 50 eV screening cutoff) on 16 vCPUs (AMD EPYC), summing to 21 min.", "BSE@G₀W₀@r²SCAN singlet exciton with its quasiparticle energies and ground state (24 atoms, 30 k-points, 17 valence and 11 conduction bands, 759 empty bands in the screening, 100 eV screening cutoff): 22 min on 16 vCPUs (AMD EPYC).", "Together these used 15 vCPU-hours."]}}